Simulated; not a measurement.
{"formula": "CsSbS2", "space_group": "P2_1/c", "property": "an insulator's quasiparticle gap, as photoemission measures it", "method": {"name": "G₀W₀, starting from the crystal as relaxed in r²SCAN+rVV10", "program": "dft", "settings": {"start": "HSE06"}, "as_run": ["G₀W₀ from HSE06, by the DFT code, on the structure that r²SCAN+rVV10 relaxed in the DFT code, with the screening's full dependence on frequency and without spin–orbit coupling or phonons."], "by_quantity": ["band gap, least direct gap: G₀W₀ from HSE06"], "in_general": "One step of many-body perturbation theory corrects a starting functional's band edges for screened exchange and correlation. Excitons, phonons and spin–orbit coupling, which usually lower absorption edges, are left out. Started from r²SCAN it averaged 0.1 eV above 24 simple solids' measured gaps, and started from HSE06 0.3, scattering by 0.2. From r²SCAN, shallow filled d levels left gaps too narrow, by 1.4 eV in CuCl and 0.5 in ZnO, probably partly because our basis is incomplete. The DFT code calculates the quasiparticle levels. Our own scripts extrapolate them in plane waves and k-points, interpolate the corrections onto the crystal's denser bands, and for heavy atoms may estimate spin–orbit coupling from its effect in r²SCAN."}, "notes": ["G₀W₀ from HSE06, by the DFT code, on the structure that r²SCAN+rVV10 relaxed in the DFT code, with the screening's full dependence on frequency and without spin–orbit coupling or phonons."], "caution": "Some of these results are doubtful; see the notes after them.", "structure": {"cell": {"a": 7.539, "b": 9.802, "c": 7.121, "beta": 102.32}, "sites": [["Cs", "4e", 0.1564, 0.0688, 0.2896], ["Sb", "4e", 0.4059, 0.6675, 0.3617], ["S", "4e", 0.1849, 0.7452, 0.547], ["S", "4e", 0.3174, 0.0655, 0.8019]], "relaxed_in": "r²SCAN+rVV10", "starting_structure": "a measured one from the Crystallography Open Database"}, "values": {"band_gap_by_G₀W₀_from_HSE06_in_eV": 3.31, "least_direct_gap_by_G₀W₀_from_HSE06_in_eV": 3.46, "excess_of_the_least_direct_gap_over_the_band_gap_by_G₀W₀_from_HSE06_in_eV": 0.15}, "notes_on_the_results": {"notes": ["Band gap by G₀W₀: 3.31 eV, indirect, from a point near k = (0.05, 0, 0.34) to the zone-boundary point k = (0.5, 0, 0). The least direct gap is 3.46 eV, at a point near k = (0.5, 0.33, 0). Here k is in the reciprocal axes of the conventional cell.", "In HSE06, G₀W₀'s two edge states lie 2.63 eV apart. With bare exact exchange in place of HSE06's exchange and correlation they would lie 8.1 eV apart, so screening takes back 4.8 eV. The quasiparticles' weights Z are 0.78 at the top and 0.81 at the bottom.", "Convergence: 16 k-points, with the screening and the empty bands cut off at 100 eV, give an unconverged 3.26 eV. Extrapolating the mesh, from 8 and 16 points, changes that by −0.01 eV. Extrapolating the basis, by runs with harder PAW files and cutoffs of up to 260 eV on a coarser mesh, from r²SCAN, and by a remainder that is fitted to higher cutoffs in small cells, changes it by +0.06 eV. An edge lies between the mesh's points, where the correction is interpolated. The numerical error is about ±0.06 eV, mostly from the basis.", "Spin–orbit coupling narrows r²SCAN's gap by 0.03 eV."], "on_the_method": {"caveats": ["An edge lies between the mesh's points, where the correction is interpolated. The numerical error is about ±0.06 eV, mostly from the basis."], "uncertainty_of_the_calculation": {"band gap": "0.06 eV"}}}, "run_times": {"this_calculation": ["G₀W₀@HSE06 quasiparticle energies with their ground state (16 atoms, 2×2×2 k-mesh, 1,239 bands, 100 eV screening cutoff): 82 s on 16 vCPUs (Intel Xeon).", "G₀W₀@HSE06 quasiparticle energies with their ground state (16 atoms, 16 k-points, 1,239 bands, 100 eV screening cutoff): 2.4 min on 60 vCPUs (AMD EPYC).", "G₀W₀@r²SCAN quasiparticle energies with their ground state, 2 runs (16 atoms, 2 k-points): 28 s (1,239 bands, 100 eV screening cutoff) and 99 s (1,340 bands, 105 eV screening cutoff) on 4 vCPUs (Intel Xeon).", "G₀W₀@r²SCAN quasiparticle energies with their ground state (16 atoms, 2 k-points, 2,558 bands, 165 eV screening cutoff): 89 s on 16 vCPUs (Intel Xeon).", "G₀W₀@r²SCAN quasiparticle energies with their ground state (16 atoms, 2 k-points, 4,978 bands, 260 eV screening cutoff): 4.7 min on 60 vCPUs (AMD EPYC).", "r²SCAN+rVV10 single point with band energies (16 atoms, 20 k-points, bands at 2 k-points): 10 s on 4 vCPUs (Intel Xeon).", "r²SCAN single point (16 atoms, 20 k-points): 7 s on 4 vCPUs (AMD EPYC).", "r²SCAN single point (16 atoms, 90 k-points): 12 s on 16 vCPUs (Intel Xeon).", "r²SCAN single point with band energies, 2 runs (16 atoms, 20 k-points): 7 s (bands at 61 k-points) and 12 s (bands at 66 k-points) on 16 vCPUs.", "r²SCAN single point with band energies, 2 runs (16 atoms, 20 k-points): 7 s (bands at 4 k-points) and 11 s (bands at 15 k-points) on 4 vCPUs (AMD EPYC).", "r²SCAN+SOC single point with band energies (16 atoms, 20 k-points, with a search for the band edges over many further k-points): 33 s on 16 vCPUs (Intel Xeon).", "Together these used 8.3 vCPU-hours."]}}